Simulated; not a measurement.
{"formula": "C32H18F4", "space_group": "P-1", "property": "Bader charges", "method": {"name": "r²SCAN+rVV10, with Bader's analysis of the density", "program": "our DFT code", "known_error": "In our tests on over 100 crystals, our DFT code's and VASP's mean charges of an element differed by 0.01 e in the median, and by about 0.3 e at most, in perchlorates, where our DFT code's match a calculation with all the electrons."}, "notes": ["Sites are numbered by element in the order of the structure's list, and are given only where an element's atoms differ by 0.05 e or more.", "A Bader charge is not an oxidation state: in a salt it's usually smaller, and in an alloy it also counts how the atoms share the space.", "Our own script averages the atoms' charges, and gives any maximum of the density on a bond between two like atoms of a non-metal or metalloid to those atoms.", "The remaining notes are on the crystal's structure and ground state.", "In a crystal of molecules, the gap in r²SCAN+rVV10 was typically 35 to 45% narrower than by G₀W₀ in our tests."], "values": {"mean_charges_e": {"C": 0.05, "H": 0.06, "F": -0.68}, "charges_of_unlike_sites_e": {"C1": -0.05, "C2": -0.02, "C3": 0.0, "C4": -0.04, "C5": -0.03, "C6": -0.01, "C7": -0.01, "C8": -0.02, "C9": -0.03, "C10": -0.04, "C11": -0.01, "C12": 0.01, "C13": -0.04, "C14": 1.15, "C15": -0.04, "C16": -0.02}, "mean_basin_volumes_Å3": {"C": 10.2, "H": 6.5, "F": 16.0}}, "structure": {"cell": {"a": 5.742, "b": 9.026, "c": 10.723, "alpha": 104.22, "beta": 100.84, "gamma": 99.96}, "sites": [["C", "2i", 0.003, 0.3501, 0.1164], ["C", "2i", 0.0047, 0.2537, 0.4854], ["C", "2i", 0.0443, 0.5859, 0.3056], ["C", "2i", 0.0886, 0.2241, 0.0535], ["C", "2i", 0.1046, 0.6386, 0.4445], ["C", "2i", 0.1197, 0.347, 0.765], ["C", "2i", 0.1418, 0.4571, 0.2365], ["C", "2i", 0.1739, 0.1938, 0.5563], ["C", "2i", 0.2225, 0.2375, 0.6951], ["C", "2i", 0.3155, 0.203, 0.1086], ["C", "2i", 0.3299, 0.0902, 0.5121], ["C", "2i", 0.3533, 0.0219, 0.385], ["C", "2i", 0.3696, 0.4341, 0.2911], ["C", "2i", 0.4019, 0.1496, 0.7457], ["C", "2i", 0.4554, 0.3088, 0.2276], ["C", "2i", 0.4746, 0.0672, 0.6236], ["H", "2i", 0.0225, 0.8577, 0.039], ["H", "2i", 0.0381, 0.78, 0.6221], ["H", "2i", 0.1759, 0.6368, 0.9268], ["H", "2i", 0.1642, 0.3813, 0.8725], ["H", "2i", 0.2321, 0.5881, 0.4991], ["H", "2i", 0.243, 0.0383, 0.2978], ["H", "2i", 0.3835, 0.1055, 0.0592], ["H", "2i", 0.3665, 0.7062, 0.73], ["H", "2i", 0.4835, 0.5177, 0.3821], ["F", "2i", 0.294, 0.0404, 0.8014], ["F", "2i", 0.4045, 0.7567, 0.1553]], "relaxed_in": "r²SCAN+rVV10", "starting_structure": "a measured one from the Crystallography Open Database"}, "ground_state": {"method": "r²SCAN+rVV10", "program": "our DFT code", "energy_above_hull_meV_per_atom": 193, "magnetic_order": "none"}, "notes_on_the_results": {"notes": ["The remaining notes are on the crystal's structure and ground state.", "Its volume ends 6% smaller than in the measured structure from which it began. The calculation leaves out thermal and zero-point expansion."]}, "run_times": {"this_property": ["Our DFT code, r²SCAN+rVV10 single point with Bader charges (54 atoms, 84 k-points): 29 s on 16 vCPUs (AMD EPYC)."]}}